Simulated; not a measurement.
{"formula": "V12CoAl3", "space_group": "Pmmm", "property": "altermagnetism and spin splitting", "method": {"name": "r²SCAN", "program": "dft", "known_error": "Its classing of a given order agreed with a second analysis for all 137 antiferromagnets in our tests, so it is as sure as the calculated order and structure."}, "notes": ["In the calculated order, spins are opposed in all of the V2–V2 pairs at 2.25 Å and in all of the V1–V1 pairs at 2.30 Å. An element's sites are numbered as they come in the structure. The real crystal's pattern can be another.", "The remaining notes are on the crystal's structure and ground state.", "r²SCAN puts the magnetic metals Cr, Fe and Co too low in energy beside many of their compounds, so one that has been made can seem unstable, most of all where that element is among its competing phases."], "caution": "The crystal's structure or ground state is in some doubt; see the notes after the results.", "values": {"is_altermagnet": false, "largest_spin_moment_within_a_sphere_μB": 0.33}, "structure": {"cell": {"a": 4.72, "b": 4.719, "c": 9.535}, "sites": [["V", "2m", 0, 0.2559, 0], ["V", "2n", 0, 0.2386, 0.5], ["V", "2s", 0.5, 0, 0.1145], ["V", "2s", 0.5, 0, 0.3675], ["V", "4x", 0.257, 0.5, 0.2417], ["Co", "1f", 0.5, 0.5, 0], ["Al", "1h", 0.5, 0.5, 0.5], ["Al", "2q", 0, 0, 0.2489]], "relaxed_in": "r²SCAN", "starting_structure": "a calculated one from the Alexandria database"}, "ground_state": {"method": "r²SCAN", "program": "dft", "energy_above_hull_meV_per_atom": 79, "magnetic_order": "antiferromagnetic", "kind_of_order_is_decided_in_this_method": false}, "notes_on_the_results": {"notes": ["It isn't an altermagnet, since an inversion takes one spin's atoms to the other's, which makes the two spins' bands the same at every k-point. None of the orders that were searched is one.", "The remaining notes are on the crystal's structure and ground state.", "The magnetic order is undecided, since the lowest states are too close to rank with confidence. DFT often gives a metal weak moments that the real one lacks, so this one's may not be real."]}}